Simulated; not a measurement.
{"formula": "GaTaO4", "space_group": "Cmmm", "property": "dielectric response", "method": {"name": "r²SCAN perturbation theory, at 0 K", "program": "dft", "known_error": "In our tests against measurements, in r²SCAN, electronic permittivities under 5, in transition metals' compounds, were typically 10% off (4 crystals), and static ones over 40 were from 6 to 130% too high, the largest worst (8, mostly measured at room temperature)."}, "notes": ["The indices and the reflectance, at normal incidence, hold well below the gap and above the vibrations, and the polarisability is by Clausius and Mossotti's relation. A single permittivity is a mean over directions, and the single index and the reflectance follow from the mean electronic permittivity. The principal indices are listed lowest first, and the birefringence is their spread.", "Tensors have x along a and y in the plane of a and b, and a Born tensor is that of the atom at its site's listed position, with a row for each direction of the field. An element's sites are numbered in the structure's order.", "The listed frequencies are harmonic, at Γ and transverse, with each degenerate set given once. Stability away from Γ wasn't calculated.", "The values leave out spin–orbit coupling.", "The remaining notes are on the crystal's structure and ground state.", "The gap in r²SCAN is typically 20 to 30% too narrow, by our tests."], "caution": "Some of these results are doubtful; see the notes after them.", "values": {"static_permittivity": 43.5, "electronic_permittivity": 4.68, "ionic_permittivity": 38.8, "refractive_index": 2.16, "principal_refractive_indices": [1.99, 2.204, 2.285], "birefringence": 0.295, "reflectance_below_the_gap": 0.135, "electronic_polarisability_Å3_per_formula_unit": 8.58, "static_permittivity_tensor": [[31.4, 0, 0], [0, 22.2, 0], [0, 0, 76.9]], "electronic_permittivity_tensor": [[4.86, 0, 0], [0, 3.96, 0], [0, 0, 5.22]], "born_charges_e": [{"site": "Ga", "mean": 3.94, "tensor": [[4.15, 0, 0], [0, 4.18, 0], [0, 0, 3.49]]}, {"site": "Ta", "mean": 6.58, "tensor": [[6.96, 0, 0], [0, 4.4, 0], [0, 0, 8.37]]}, {"site": "O1", "mean": -2.56, "tensor": [[-4.26, 0, 0], [0, -1.31, 0], [0, 0, -2.1]]}, {"site": "O2", "mean": -2.7, "tensor": [[-1.29, 0, 0], [0, -2.99, 0], [0, 0, -3.83]]}], "infrared_active_frequencies_cm-1": [89, 198, 227, 272, 289, 315, 467, 521, 544], "permittivity_that_each_adds": [16.7, 4.07, 7.27, 1.47, 7.23, 0.31, 0.01, 1.27, 0.52], "other_optical_frequencies_cm-1": [146, 376, 435, 541, 643, 838], "highest_polar_longitudinal_frequency_cm-1": 802}, "structure": {"cell": {"a": 6.472, "b": 6.667, "c": 3.025}, "sites": [["Ga", "2a", 0, 0, 0], ["Ta", "2c", 0.5, 0, 0.5], ["O", "4h", 0.1956, 0, 0.5], ["O", "4i", 0, 0.3061, 0]], "relaxed_in": "r²SCAN", "starting_structure": "a calculated one from the Alexandria database"}, "ground_state": {"method": "r²SCAN", "program": "dft", "energy_above_hull_meV_per_atom": 30, "magnetic_order": "none"}, "notes_on_the_results": {"notes": ["The k-mesh may be coarse for the vibrations. It wasn't refined further, since a small error in their forces would change the static permittivity by under 4%.", "Of the 38.8 that the ions add to the mean permittivity, 16.7 comes from the vibration at 89 cm⁻¹ (kinetic energy 41% Ta, 38% Ga and 21% O), 7.27 from that at 227 cm⁻¹ (69% O and 29% Ga) and 7.23 from that at 289 cm⁻¹ (66% O and 33% Ga). The polar vibrations' mean frequency, weighted by what each adds and taken over inverse squares, is 126 cm⁻¹.", "The lowest optical vibration's kinetic energy is 41% Ta, 38% Ga and 21% O, and the highest one's 100% O.", "The structure's symmetry forbids piezoelectricity.", "The remaining notes are on the crystal's structure and ground state.", "The crystal lies 30 meV per atom above another structure of this formula, one built by analogy with a form of InTaO₄, in space group P2/c."]}, "run_times": {"this_property": ["r²SCAN DFPT Γ-point phonons, permittivity and Born charges with their ground state (6 atoms, 216 k-points, further k-points of its own for the field's response): 13 s on 16 vCPUs (AMD EPYC)."]}}